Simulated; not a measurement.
{"material": "amorphous SiO₂/largely crystalline HfO₂ with an oxide layer of 50% Ce and 50% Li", "family": "dipole layers between amorphous silica and largely crystalline hafnia", "design": {"dopant": "Li", "codopant": "Ce", "share": 50}, "added_cations_1e14_per_cm2": {"Ce": 3.63, "Li": 3.63}, "method": "Learned potentials made this structure. NEP89 quenched the two films, and PET-MAD relaxed them, and then, with every mass set to 25 u, melted the middle of the stack at 5000 K, held it at 3200 K for 4.5 ps, cooled it to 1400 K in 9 ps and then to 100 K, and relaxed it. r²SCAN at 500 eV (PAW, Γ point, dipole correction) then relaxed it for up to 12 steps, towards 0.12 eV/Å. Atoms tagged 0 stayed where the potentials put them, and those tagged 2 moved as one body. The undoped stacks' and crystalline oxides' values were calculated beforehand in the DFT code, with the same PAW files. A threshold shift is the vacuum step of a blank, which is the same stack with a layer of HfO₂, less this stack's.", "check_against_measurements": "This method missed its check: for six elements, differences between mean shifts were 0.32 V off, where 0.25 was allowed and predicting no change gives 0.44. That supports a large change's direction, and not its size. The other quantities are unchecked. No measured shift was compared for Ce. No measured shift was compared for Li.", "limits": "There is no silicon channel, gate metal or fixed charge, and the layer was put at the interface by hand. The potentials have no explicit long-range electrostatics. PET-MAD's energies favour large dipoles more than r²SCAN's do, so it probably exaggerates differences between layers. The slab's free faces can set its gap. The melt's height is fixed by an assumed volume for each oxide, which the added thickness mostly repeats.", "note": "This is one small glass. Its step scatters from glass to glass by 0.6 to 1.2 V, depending on the layer, so only the mean of many is a prediction. A state's shares are as the DFT code divides it among the atoms, and another division would give other shares.", "zero_of_the_shifts": "The blank only adds HfO₂ to HfO₂, which should shift nothing, yet its vacuum step lies 0.26 ± 0.05 V from that of the stack with no layer, for an unknown cause. So the zero of these shifts is unsure by about that much, and those from the blank were mostly more negative than the measured ones.", "threshold_shift_of_all_cells_V": {"mean": -0.729, "standard_error": 0.064, "cells": 121, "mean_from_the_stack_with_no_layer": -0.467}, "r2SCAN": {"vacuum_step_hafnia_less_silica_eV": -0.663, "slab_gap_eV": 0.934, "highest_filled_state_shares": {"O": 0.95, "Si": 0.0, "Hf": 0.04, "Ce": 0.0, "Li": 0.0}, "lowest_empty_state_shares": {"O": 0.03, "Si": 0.0, "Hf": 0.0, "Ce": 0.97, "Li": 0.0}, "threshold_shift_V": -1.012, "largest_force_left_eV_per_angstrom": 0.227, "dopants": {"Ce": {"effective_coordination_number": 5.16, "oxygen_bond_angstrom": 2.223, "share_of_its_oxygens_on_Si": 0.74, "share_of_its_oxygens_on_Hf": 0.47}, "Li": {"effective_coordination_number": 3.33, "oxygen_bond_angstrom": 1.945, "share_of_its_oxygens_on_Si": 0.7, "share_of_its_oxygens_on_Hf": 0.4}}, "Si_O_Si_bridges": 38, "oxygens_on_one_Si": 20, "O_O_bonds": 0}, "structure_from_the_learned_potentials": {"cell_angstrom": [10.5, 10.5, 29.0], "elements": "O O O Si O O O Si Si Si O O O O Si O O O O O O O O O O Si Si O O O Si Si O Si O O Si O O O Si Si Si O Si O O Si O O O O O O O O Si O Si O O Si Si O Si O Si Si O Si O O O Hf O O Hf O O Hf O O O Hf O O Hf Hf Hf O O Hf Hf O O O Hf Hf O O O O O O O Hf O Hf Hf Hf O O O O O O O Hf O O Hf O O Hf O Hf O O O Hf Hf O Hf O O O O O O O O Hf Hf O Ce O Li Ce Li O Li O Ce Li Ce O O O O O O O", "tags": "100111011010110110000010100110101110001000001010011100100010110000110111221221111112122221112211212222122111121212221111221121111111212112222121111111111111111111", "positions_angstrom": [[0.032, 0.323, 12.656], [8.244, 7.063, 5.422], [1.873, 1.411, 7.241], [2.719, 1.382, 15.524], [6.988, 5.037, 15.318], [2.3, 6.254, 10.446], [1.326, 9.439, 7.51], [7.381, 6.002, 11.143], [0.168, 3.089, 9.599], [7.905, 9.722, 8.717], [5.094, 2.665, 12.939], [9.821, 8.393, 6.7], [8.133, 9.144, 12.56], [10.138, 10.251, 19.313], [4.308, 3.884, 6.63], [3.475, 0.591, 12.23], [4.034, 3.873, 10.867], [9.495, 9.501, 9.047], [7.973, 9.884, 5.506], [5.726, 4.216, 5.907], [7.394, 2.097, 5.774], [3.8, 10.243, 7.735], [9.945, 1.82, 17.327], [7.485, 3.846, 7.823], [7.24, 5.685, 9.559], [7.238, 3.66, 6.21], [0.405, 1.994, 6.99], [9.707, 2.84, 13.241], [4.489, 5.189, 13.166], [1.698, 5.361, 7.977], [0.33, 10.425, 14.219], [2.68, 9.256, 8.358], [1.787, 3.424, 9.5], [4.639, 1.078, 13.166], [0.04, 2.113, 10.871], [7.784, 0.582, 7.836], [1.443, 4.853, 6.446], [3.001, 4.612, 5.936], [2.464, 3.509, 13.022], [8.394, 4.509, 5.432], [8.338, 4.94, 8.681], [3.43, 1.327, 7.631], [1.965, 6.646, 8.916], [0.536, 7.417, 8.973], [7.331, 10.305, 11.817], [4.382, 4.26, 8.234], [9.561, 4.284, 9.61], [0.031, 8.687, 8.103], [7.431, 8.528, 7.679], [2.379, 9.738, 9.874], [4.181, 1.177, 14.792], [5.967, 0.144, 12.721], [0.649, 3.451, 6.354], [0.347, 5.81, 5.643], [7.163, 9.938, 10.174], [4.195, 2.248, 6.543], [9.213, 5.822, 5.958], [9.158, 5.789, 7.585], [3.961, 3.827, 12.507], [9.852, 1.128, 6.11], [8.861, 6.622, 11.284], [8.708, 2.68, 16.684], [8.248, 0.815, 6.282], [3.086, 7.684, 8.297], [8.273, 8.459, 6.263], [10.147, 2.132, 8.386], [1.953, 7.05, 11.852], [3.454, 3.496, 9.436], [3.798, 1.894, 9.103], [9.715, 1.657, 12.168], [0.868, 8.25, 11.676], [2.552, 0.969, 17.117], [9.383, 1.067, 21.302], [5.459, 9.904, 22.003], [9.358, 3.716, 15.658], [4.186, 2.761, 23.201], [5.658, 6.225, 21.691], [3.176, 6.767, 17.594], [9.778, 7.96, 20.869], [3.856, 4.358, 19.142], [2.872, 2.431, 19.233], [9.642, 0.328, 15.234], [4.992, 6.069, 19.445], [3.079, 7.787, 22.947], [5.005, 4.276, 17.389], [1.291, 4.437, 21.508], [5.552, 2.691, 21.66], [8.013, 1.025, 22.839], [0.621, 6.434, 21.49], [1.992, 2.864, 15.72], [8.087, 3.449, 18.018], [9.186, 1.455, 19.292], [2.839, 4.44, 22.81], [3.64, 9.742, 23.396], [9.072, 3.695, 21.026], [7.564, 6.701, 20.64], [0.22, 2.636, 21.767], [3.637, 0.587, 19.103], [6.258, 8.173, 22.492], [7.107, 6.012, 23.188], [4.045, 4.344, 21.165], [6.573, 4.41, 21.284], [0.37, 5.66, 16.2], [8.973, 9.546, 22.801], [1.384, 8.382, 22.038], [1.179, 6.336, 18.014], [5.362, 2.832, 19.515], [6.487, 9.794, 18.513], [1.402, 2.596, 17.854], [8.234, 7.646, 22.362], [5.093, 0.761, 17.7], [9.382, 2.694, 23.32], [8.616, 7.626, 15.174], [1.708, 2.77, 23.373], [1.809, 6.196, 23.252], [1.363, 0.778, 21.832], [7.615, 9.153, 20.0], [8.668, 7.605, 19.097], [2.003, 4.451, 18.132], [2.059, 6.696, 19.911], [10.47, 9.875, 21.239], [4.112, 7.814, 21.289], [7.345, 2.172, 15.937], [6.129, 2.526, 17.691], [6.396, 0.082, 23.578], [8.8, 5.788, 15.982], [7.443, 1.091, 18.441], [0.362, 2.508, 19.612], [5.364, 8.179, 17.919], [3.705, 7.885, 19.247], [5.572, 6.325, 17.172], [4.991, 9.711, 19.893], [8.145, 4.338, 22.686], [10.381, 7.935, 17.621], [6.676, 0.963, 21.274], [2.521, 9.499, 19.112], [1.763, 0.506, 14.582], [6.906, 2.777, 23.169], [9.537, 6.07, 22.698], [4.062, 0.965, 21.325], [4.264, 6.053, 23.21], [9.501, 9.034, 16.212], [2.938, 1.161, 22.971], [10.059, 5.97, 19.314], [9.631, 7.526, 12.981], [8.17, 1.238, 11.862], [2.659, 9.495, 11.88], [5.139, 7.194, 13.394], [3.443, 0.642, 10.443], [5.2, 7.13, 15.41], [0.572, 9.771, 10.642], [6.257, 7.048, 11.614], [0.828, 4.318, 14.231], [8.49, 4.725, 19.597], [7.557, 3.671, 13.839], [7.243, 4.634, 12.029], [0.371, 8.82, 14.481], [8.003, 9.006, 17.458], [9.265, 5.452, 13.928], [3.272, 7.781, 12.432], [1.209, 6.074, 12.92], [7.614, 6.353, 17.656]]}, "structure_after_r2SCAN": {"cell_angstrom": [10.5, 10.5, 29.0], "elements": "O O O Si O O O Si Si Si O O O O Si O O O O O O O O O O Si Si O O O Si Si O Si O O Si O O O Si Si Si O Si O O Si O O O O O O O O Si O Si O O Si Si O Si O Si Si O Si O O O Hf O O Hf O O Hf O O O Hf O O Hf Hf Hf O O Hf Hf O O O Hf Hf O O O O O O O Hf O Hf Hf Hf O O O O O O O Hf O O Hf O O Hf O Hf O O O Hf Hf O Hf O O O O O O O O Hf Hf O Ce O Li Ce Li O Li O Ce Li Ce O O O O O O O", "tags": "100111011010110110000010100110101110001000001010011100100010110000110111221221111112122221112211212222122111121212221111221121111111212112222121111111111111111111", "positions_angstrom": [[0.257, 0.225, 12.563], [8.244, 7.063, 5.422], [1.873, 1.411, 7.241], [2.958, 1.119, 15.445], [7.291, 5.014, 15.44], [2.376, 6.141, 10.385], [1.326, 9.439, 7.51], [7.862, 5.667, 11.27], [0.2, 3.09, 9.593], [7.905, 9.722, 8.717], [5.372, 2.397, 12.808], [9.821, 8.393, 6.7], [8.51, 9.063, 12.337], [10.342, 9.869, 19.198], [4.308, 3.884, 6.63], [3.742, 0.334, 12.176], [4.167, 3.805, 10.855], [9.495, 9.501, 9.047], [7.973, 9.884, 5.506], [5.726, 4.216, 5.907], [7.394, 2.097, 5.774], [3.8, 10.243, 7.735], [10.225, 1.562, 17.244], [7.485, 3.846, 7.823], [7.375, 5.708, 9.703], [7.238, 3.66, 6.21], [0.405, 1.994, 6.99], [9.877, 2.623, 13.386], [5.032, 4.902, 13.15], [1.698, 5.361, 7.977], [0.544, 10.235, 14.113], [2.68, 9.256, 8.358], [1.825, 3.433, 9.508], [4.897, 0.839, 13.109], [0.12, 2.189, 10.921], [7.784, 0.582, 7.836], [1.443, 4.853, 6.446], [3.001, 4.612, 5.936], [2.837, 3.347, 13.082], [8.394, 4.509, 5.432], [8.338, 4.94, 8.681], [3.43, 1.327, 7.631], [1.965, 6.646, 8.916], [0.536, 7.417, 8.973], [7.538, 10.191, 11.775], [4.382, 4.26, 8.234], [9.583, 4.257, 9.545], [0.031, 8.687, 8.103], [7.431, 8.528, 7.679], [2.39, 9.729, 9.873], [4.433, 0.941, 14.729], [6.236, -0.111, 12.78], [0.649, 3.451, 6.354], [0.347, 5.81, 5.643], [7.172, 9.888, 10.169], [4.195, 2.248, 6.543], [9.213, 5.822, 5.958], [9.158, 5.789, 7.585], [4.303, 3.631, 12.482], [9.852, 1.128, 6.11], [9.384, 6.206, 11.265], [8.998, 2.491, 16.696], [8.248, 0.815, 6.282], [3.086, 7.684, 8.297], [8.273, 8.459, 6.263], [10.147, 2.132, 8.386], [2.178, 6.857, 11.855], [3.491, 3.492, 9.445], [3.798, 1.894, 9.103], [9.866, 1.559, 12.188], [1.154, 8.109, 11.749], [2.802, 0.651, 17.022], [9.723, 0.708, 21.204], [5.799, 9.545, 21.905], [9.644, 3.66, 15.835], [4.525, 2.402, 23.103], [5.998, 5.866, 21.593], [3.222, 6.81, 17.43], [10.105, 7.624, 20.802], [4.178, 3.96, 19.065], [3.165, 2.099, 19.149], [9.837, 0.123, 15.114], [5.271, 5.69, 19.215], [3.419, 7.428, 22.849], [5.322, 3.883, 17.289], [1.631, 4.078, 21.41], [5.892, 2.332, 21.562], [8.352, 0.666, 22.741], [0.961, 6.075, 21.392], [2.246, 2.592, 15.668], [8.348, 3.039, 18.11], [9.423, 1.165, 19.237], [3.178, 4.081, 22.712], [3.98, 9.383, 23.298], [9.378, 3.295, 20.909], [7.904, 6.32, 20.546], [0.56, 2.277, 21.67], [3.902, 0.24, 19.059], [6.598, 7.814, 22.394], [7.447, 5.653, 23.09], [4.385, 3.986, 21.067], [6.913, 4.051, 21.186], [0.865, 5.38, 15.978], [9.313, 9.187, 22.703], [1.724, 8.023, 21.94], [1.514, 5.996, 17.931], [5.674, 2.442, 19.431], [6.762, 9.41, 18.452], [1.693, 2.285, 17.776], [8.574, 7.287, 22.264], [5.357, 0.374, 17.626], [9.721, 2.336, 23.222], [8.824, 7.516, 15.093], [2.048, 2.411, 23.275], [2.149, 5.837, 23.154], [1.703, 0.42, 21.734], [7.85, 8.778, 19.978], [8.996, 7.297, 19.061], [2.365, 4.144, 17.994], [2.455, 6.262, 19.83], [10.81, 9.516, 21.141], [4.452, 7.456, 21.191], [7.65, 2.07, 15.85], [6.404, 2.105, 17.615], [6.736, -0.277, 23.48], [9.266, 5.736, 16.012], [7.767, 0.665, 18.236], [0.679, 2.106, 19.522], [5.722, 7.763, 17.851], [3.989, 7.567, 19.126], [6.054, 5.883, 17.144], [5.247, 9.35, 19.791], [8.485, 3.979, 22.588], [10.472, 7.335, 17.284], [7.016, 0.604, 21.176], [2.75, 9.189, 19.131], [1.992, 0.287, 14.478], [7.246, 2.418, 23.071], [9.877, 5.712, 22.6], [4.402, 0.606, 21.227], [4.604, 5.694, 23.112], [9.745, 8.864, 16.166], [3.278, 0.802, 22.873], [10.416, 5.681, 19.291], [9.799, 7.366, 12.925], [8.342, 1.131, 11.834], [2.993, 9.231, 11.734], [5.38, 6.992, 13.524], [3.31, 0.708, 10.484], [5.295, 6.751, 15.477], [0.667, 9.616, 10.782], [7.083, 6.697, 12.25], [1.101, 4.102, 14.2], [8.724, 4.438, 19.544], [7.789, 3.63, 13.92], [7.706, 4.172, 11.894], [0.597, 8.631, 14.404], [8.304, 8.641, 17.437], [9.485, 5.274, 13.954], [3.601, 7.474, 12.322], [1.488, 5.861, 12.922], [8.025, 5.956, 17.709]]}, "run_times": ["melt and quench of 2 cells with the learned potential PET-MAD, 64 runs (162 atoms): 2,129 to 5,358 s each on 4 vCPUs (AMD EPYC, Intel Xeon).", "r²SCAN relaxation, 128 runs (162 atoms): 332 to 5,263 s each on 16 vCPUs (AMD EPYC, Intel Xeon).", "HSE06 single point, 4 runs (162 atoms): 456 to 1,578 s each on 16 vCPUs (AMD EPYC, Intel Xeon)."]}